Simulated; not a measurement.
{"formula": "NdCoO3", "space_group": "Pnma", "property": "large polarons", "method": {"name": "r²SCAN+U (U = 2.3 eV on Co), by Fröhlich's model and Feynman's solution of it, from the band masses, the Born charges and the vibrations at Γ", "program": "our DFT code", "known_error": "In our tests on six simple semiconductors and halides, the electrons' coupling lay within 20% of the value that follows from measurements in five (listed by Devreese, arXiv:cond-mat/0004497) and was half of it in CuCl (whose measured phonon we took from memory), and holes, edges of d or f bands and compounds of Pb, Bi or Po weren't tested; none of those tests used our PAW files with 4f in the core."}, "notes": ["With 4f held in the core, the band edges are those of the other electrons, and the real crystal may have a 4f level between them.", "Masses are in electron masses, at the polar phonons' energy from each band edge, and α is the Fröhlich coupling. The model leaves out short-range forces, which can trap a carrier whatever its α.", "Here k is in the reciprocal vectors of the cell that is given.", "The remaining notes are on the crystal's structure and ground state.", "A real form can lie above another if it is made at high pressure or temperature. DFT can also misrank two forms, as r²SCAN puts rutile above anatase, and hcp Co above bcc.", "Nd is calculated as trivalent, with its 4f electrons held in the core, so their moment and levels are left out. Its PAW file is pslibrary's, regenerated with an added f projector that was set by agreement with VASP.", "In a compound of low-spin Fe, Co or Ni without moments, the gap in r²SCAN+U can be too wide as well as too narrow."], "caution": "The crystal's structure or ground state is in some doubt; see the notes after the results.", "structure": {"cell": {"a": 5.334, "b": 7.549, "c": 5.354}, "sites": [["Nd", "4c", 0.0349, 0.25, 0.4929], ["Co", "4a", 0, 0, 0], ["O", "4c", 0.4924, 0.25, 0.5703], ["O", "8d", 0.2185, 0.5379, 0.7187]], "relaxed_in": "r²SCAN+U (U = 2.3 eV on Co)", "starting_structure": "a calculated one from the Materials Project"}, "values": {"electron_frohlich_coupling": null, "electron_polaron_binding_meV": null, "electron_polaron_mass_m_e": null, "hole_frohlich_coupling": 2.58, "hole_polaron_binding_meV": 168, "hole_polaron_mass_m_e": 6.3, "mean_longitudinal_polar_phonon_meV": 63}, "ground_state": {"method": "r²SCAN+U", "program": "our DFT code", "energy_above_hull_meV_per_atom": 7, "magnetic_order_without_4f_moments": "none"}, "notes_on_the_results": {"notes": ["ε∞ is 6.95 and ε₀ is 19.3, and 1/ε∞ − 1/ε₀, as a mean over directions, is 0.0919. The longitudinal polar modes that screen most lie between 27 and 83 meV. One mean stands for them only roughly.", "Electrons, at Γ: the conductivity mass is 0.025, and α uses ⟨√m⟩² = 1.4. Summed over the polar modes, α is 1.64, and with a mean phonon of 63 meV the length √(ħ/2mω) is 6.5 Å. The polaron is bound by 106 meV, and its mass is 0.026. With the band's anisotropy, the coupling is taken to add to the polaron's mass as α = 0.24 would in a round band. By direction and band, the masses run from about 0.67 to 7.6 or more, so one mass stands for them only roughly. None of these numbers for the electrons counts as a value, since in some directions their band turns back short of the energy at which its mass is fitted, which can make the conductivity mass several times too light, and since in r²SCAN+U another valley at the zone-boundary point k = (0.5, 0, 0.5), or a flat stretch of the band, lies within 0.05 eV of their edge, and the model leaves that out.", "Holes, at Γ: the conductivity mass is 3.4, and α uses ⟨√m⟩² = 3.5, over 2 bands. Summed over the polar modes, α is 2.58, and with a mean phonon of 63 meV the length √(ħ/2mω) is 4.2 Å. The polaron is bound by 168 meV, and its mass is 6.3. With the band's anisotropy, the coupling is taken to add to the polaron's mass as α = 2.92 would in a round band. The bands' mixing, which is left out, would make the polaron heavier. By direction and band, the masses run from about 1.8 to 10 or more, so one mass stands for them only roughly. So heavy a carrier, with so short a length, may really be a small polaron, which this model doesn't describe. Another valley at a point near k = (0.5, 0, 0.5), 0.08 eV further from the gap, is left out.", "The remaining notes are on the crystal's structure and ground state.", "The crystal lies 7 meV per atom above another structure of this formula, one built by analogy with a form of LaCoO₃, in space group R-3c."]}, "run_times": {"this_property": ["Our DFT code, r²SCAN+U DFPT Γ-point phonons, permittivity and Born charges with their ground state (20 atoms, 72 k-points, 288-point k-mesh for the field's response in a reduced basis): 16 min on 16 vCPUs (Intel Xeon).", "Our DFT code, r²SCAN+U single point with band energies, 3 runs (20 atoms, 200 k-points): from 11 s (bands at 24 k-points) to 15 s (bands at 56 k-points) on 16 vCPUs (AMD EPYC), summing to 37 s.", "Our DFT code, r²SCAN+U single point with band energies, 3 runs (20 atoms, 200 k-points, bands at 7 k-points): 20 to 25 s each on 4 vCPUs (AMD EPYC), summing to 67 s.", "Together these used 4.6 vCPU-hours."]}}